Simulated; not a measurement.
{"formula": "Y3Sb2As", "space_group": "P-3m1", "property": "Bader charges", "method": {"name": "r²SCAN+rVV10, with Bader's analysis of the density", "program": "our DFT code", "known_error": "In our tests on over 100 crystals, our DFT code's and VASP's mean charges of an element differed by 0.01 e in the median, and by about 0.3 e at most, in perchlorates, where our DFT code's match a calculation with all the electrons."}, "notes": ["Sites are numbered by element in the order of the structure's list, and are given only where an element's atoms differ by 0.05 e or more.", "A Bader charge is not an oxidation state: in a salt it's usually smaller, and in an alloy it also counts how the atoms share the space.", "Our own script averages the atoms' charges, and gives any maximum of the density on a bond between two like atoms of a non-metal or metalloid to those atoms.", "Electrons between the atoms, as in an electride, count as an atom's unless the density has a maximum there.", "The values leave out spin–orbit coupling."], "values": {"mean_charges_e": {"Y": 1.76, "Sb": -1.71, "As": -1.86}, "charges_of_unlike_sites_e": {"Y1": 1.73, "Y2": 1.78}, "mean_basin_volumes_Å3": {"Y": 16.4, "Sb": 41.0, "As": 35.3}}, "structure": {"cell": {"a": 4.267, "c": 10.558}, "sites": [["Y", "1a", 0, 0, 0], ["Y", "2d", "1/3", "2/3", 0.3475], ["Sb", "2d", "1/3", "2/3", 0.8272], ["As", "1b", 0, 0, 0.5]], "relaxed_in": "r²SCAN+rVV10", "starting_structure": "a calculated one from the Open Quantum Materials Database"}, "ground_state": {"method": "r²SCAN+rVV10", "program": "our DFT code", "energy_above_hull_meV_per_atom": 19, "magnetic_order": "none"}, "run_times": {"this_property": ["Our DFT code, r²SCAN+rVV10 single point with Bader charges (6 atoms, 576 k-points): 17 s on 4 vCPUs (AMD EPYC)."]}}